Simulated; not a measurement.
{"formula": "Ca7Ni4Sn13", "space_group": "P4/m", "property": "core-level shift in X-ray photoemission", "of": {"line": "Ca 2p", "reference": "calcium, in space group 225"}, "method": {"name": "r²SCAN without spin–orbit coupling, with a core electron lifted to the Fermi level on one atom in a supercell of 48 atoms, and the valence electrons relaxed (ΔSCF). Our own script subtracts the reference crystal's result", "program": "VASP 6.6.1", "known_error": "In our tests on 43 lines of metals it missed the measured shifts by 0.3 eV on average, and Pd's and Pt's in intermetallics were about 0.6 too high."}, "notes": ["The sites of Ca are numbered as the structure lists them, and a value without a site is the mean over its atoms.", "A positive shift is a higher binding energy than the reference's. The initial-state part is from the level's depth in the ground state, and the screening part is positive where the hole is screened less well than in the reference. Satellites, vibrations and surfaces are left out.", "The level's depth is from the crystal's own cell, and the screening part from two runs of the supercell with the same settings, with the hole and without. There the hole's atom is a species of its own, and the others may have softer PAW files.", "The reference was calculated at its measured structure."], "structure": {"cell": {"a": 11.209, "c": 4.586}, "sites": [["Ca", "1a", 0, 0, 0], ["Ca", "2f", 0, 0.5, 0.5], ["Ca", "4k", 0.3299, 0.3386, 0.5], ["Ni", "4j", 0.1194, 0.7255, 0], ["Sn", "1c", 0.5, 0.5, 0], ["Sn", "4j", 0.1104, 0.2844, 0], ["Sn", "4j", 0.2134, 0.5192, 0], ["Sn", "4k", 0.076, 0.8091, 0.5]], "relaxed_in": "r²SCAN", "starting_structure": "a measured one from the Crystallography Open Database"}, "values": {"binding_energy_from_the_fermi_level_eV": 345.55, "binding_energy_shift_eV": -0.65, "initial_state_part_eV": -0.93, "screening_part_eV": 0.28, "binding_energy_from_the_fermi_level_by_site_eV": {"Ca1": 345.39, "Ca2": 345.82, "Ca3": 345.45}, "binding_energy_shift_by_site_eV": {"Ca1": -0.81, "Ca2": -0.38, "Ca3": -0.75}, "initial_state_part_by_site_eV": {"Ca1": -1.11, "Ca2": -0.63, "Ca3": -1.03}, "screening_part_by_site_eV": {"Ca1": 0.3, "Ca2": 0.25, "Ca3": 0.28}, "counted_from": "the Fermi level", "reference_counted_from": "the Fermi level"}, "ground_state": {"method": "r²SCAN", "program": "our DFT code", "energy_above_hull_meV_per_atom": 1, "magnetic_order": "none"}, "run_times": {"this_property": ["VASP, r²SCAN ground state with its core levels, 2 runs: 11 s (1 atom, 17×17×17 k-mesh) and 25 min (24 atoms, 192 k-points) on 16 vCPUs.", "VASP, r²SCAN ΔSCF core-level binding energy from a ground state and a core-hole run, 4 runs: from 15 min (27 atoms, 3×3×3 k-mesh) to 46 min (48 atoms, 24 k-points) on 16 vCPUs (AMD EPYC), summing to 1.7 h.", "Together these used 34 vCPU-hours.", "Its runs, timed or not, include those on its reference."]}}